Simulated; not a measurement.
{"series": "Au adatoms on faces of Co", "what_changes": "the face", "about": "These values are gathered from the members' own records, and the series may have further members that aren't given here. A pair of members is compared in the methods that have both. The methods disagree on it if two put it in opposite orders, each by more than any stated margin, and it's otherwise too close to tell if one is within that margin. Signs are counted likewise. A percentage is null where the mean size is within the margin. Agreement between methods doesn't show that they're right.", "quantities": [{"quantity": "barrier for hopping, in the easiest direction, in eV", "methods_and_checks": ["Plane-wave PAW in the DFT code. Sites and paths were searched on a learned potential that was corrected to each member's first method, and were converged in every semilocal one, while any hybrid's values are single points. A barrier for hopping is the highest saddle on the lowest route that was found from the adatom's lowest site to a copy of it, less that site's energy. On flat faces, mostly of metals, r²SCAN+rVV10's barriers have a median error of 26% against 87 measurements, which misses our mark of 20%."], "members": [{"member": "Co(0001)", "RPBE": 0.073, "r²SCAN+rVV10": 0.093}, {"member": "Co(10-10)", "RPBE": 0.095, "r²SCAN+rVV10": 0.047}, {"member": "fcc Co(100)", "RPBE": 0.355, "r²SCAN+rVV10": 0.405}, {"member": "fcc Co(111)", "RPBE": 0.073, "r²SCAN+rVV10": 0.084}], "agreement": {"margin": 0.02, "r²SCAN+rVV10 against RPBE": {"on_each_member's_sign": {"agree": 4, "disagree": 0}, "on_each_pair's_order": {"agree": 3, "disagree": 2, "too_close_to_tell": 1}, "mean_difference": 0.00825, "mean_absolute_difference_as_percent_of_the_mean_size": 21.6, "mean_absolute_difference_in_changes_between_members_as_percent_of_their_mean_size": 34.9}}}, {"quantity": "adsorption energy, in eV", "methods_and_checks": ["Plane-wave PAW in the DFT code. Sites and paths were searched on a learned potential that was corrected to each member's first method, and were converged in every semilocal one, while any hybrid's values are single points. An adsorption energy is from the clean slab and the free atom, and is negative where the atom binds. Against 26 measured adsorption energies of metal atoms, nearly all on metals, r²SCAN+rVV10's median error is 26% (0.53 eV; always guessing the measured median gives 15%), and it binds too strongly in 21. That misses our mark of 10%."], "members": [{"member": "Co(0001)", "RPBE": -2.589, "r²SCAN+rVV10": -3.606}, {"member": "Co(10-10)", "RPBE": -2.858, "r²SCAN+rVV10": -3.901}, {"member": "fcc Co(100)", "RPBE": -2.819, "r²SCAN+rVV10": -3.727}, {"member": "fcc Co(111)", "RPBE": -2.611, "r²SCAN+rVV10": -3.662}], "agreement": {"margin": 0.02, "r²SCAN+rVV10 against RPBE": {"on_each_member's_sign": {"agree": 4, "disagree": 0}, "on_each_pair's_order": {"agree": 6, "disagree": 0}, "mean_difference": -1.0, "mean_absolute_difference_as_percent_of_the_mean_size": 36.9, "mean_absolute_difference_in_changes_between_members_as_percent_of_their_mean_size": 44.8}}}]}